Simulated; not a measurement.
{"formula": "GeTe", "space_group": "R3m", "property": "a dopant's or impurity's charge states, levels and formation energy", "of": {"defect": "interstitial Pd"}, "series": ["Guests between the atoms in GeTe (R3m)", "Pd between the atoms in different crystals"], "results": {"r²SCAN+rVV10": {"method": {"name": "r²SCAN+rVV10 supercell at one k-point, searched from several starting structures in PBEsol, corrected for its size, and set against HSE06's band edges, with the energies of the states that are stable or nearly so from a larger supercell of 100 atoms at four k-points", "program": "VASP 6.6.1 for the supercells and the alignment of the band edges, and our DFT code for the host's permittivities, gap in HSE06 and competing phases, with our own scripts for the search, the relaxations and the size correction", "known_error": "As it's run here, against 10 measured levels of interstitials (all in Si or Ge), this method was 0.08 eV off on average, or 7% of the gap (18% at worst), where guessing mid-gap is 27% off. Any that it didn't find in the gap (2) count as at its edge. That passed our mark. As it's run here, against 33 measured levels of 4d and 5d metals on a site (21 in Si or Ge), this method was 0.18 eV off on average, or 14% of the gap (35% at worst), and mostly too high, where guessing mid-gap is 26% off. Any that it didn't find in the gap (5) count as at its edge. That passed our mark. For impurities of all sorts it missed our pass mark in Ge, since it lacked over a fifth of the levels and it often mistook the change from one guest to another: 29 levels were 24% of the gap off on average, and mostly too high. The tests of the method as it's run here weren't blind: the calculation, and our rules for which values count, were refined after results on those cases had been seen, though nothing was fitted to them. Formation energies were checked only for 8 interstitial 3d metals in Si, and were 0.43 eV (16%) from measured ones on average, and mostly too low.", "formation_energies": "They are VASP's, all lowered by 0.01 eV, which is our DFT code's difference from it on single points at a charge of 0, each with its own elements. That is because VASP's PAW files here are lighter."}, "values": {"host_band_gap_in_HSE06_eV": 0.72, "stable_charges": [0], "further_charges_may_be_stable": true, "transition_levels": [], "formation_energy_with_fermi_level_at_valence_band_top_eV": {"+2": 1.79, "+1": 1.57, "0": 1.44}, "formation_energy_with_fermi_level_in_mid_gap_eV": 1.44, "growth_for_these_energies": {"favours_the_defect": "most", "chemical_potentials_from_elements_at_0_K_eV": {"Pd": -0.95}, "in_equilibrium_with": ["solid PdGeTe (structure by analogy)"]}}, "bader_charges": {"method": "Bader's partition of r²SCAN+rVV10's density in our DFT code, on VASP's structures and spins, in units of e. They are usually much smaller than formal charges.", "by_the_cell's_charge": {"0": {"guest": -0.3, "nearest_neighbours": [{"element": "Ge", "count": 3, "mean_charge": 0.4, "in_the_perfect_crystal": 0.39}, {"element": "Te", "count": 4, "mean_charge": -0.34, "in_the_perfect_crystal": -0.39}]}}}, "second_code": {"method": "Our DFT code repeated the stable states in r²SCAN+rVV10 as single points on VASP's structures and spins, with its own PAW files and its own energies of the elements. It then searched each for a lower electronic state, with the spin free and the atoms held. The structures, the band edges, any change in a larger supercell and any hydrogen-like estimate are taken from the first calculation, so those aren't checked.", "formation_energy_from_the_elements_in_mid_gap": {"VASP_eV": 0.5, "dft_eV": 0.49, "difference_as_percent": -2.4}, "search_by_charge": {"0": "It found no state more than 0.05 eV lower."}}}, "HSE06": {"method": {"name": "HSE06 supercell at one k-point, with the atoms relaxed from where r²SCAN+rVV10 left them after a search in PBEsol, and corrected for its size, with r²SCAN+rVV10's changes of energy in a larger supercell of 100 atoms at four k-points", "program": "Our DFT code, after the semilocal runs in VASP 6.6.1, with our own scripts for the search, the relaxations and the size correction", "known_error": "As it's run here, against 9 measured levels of interstitials (all in Si or Ge), this method was 0.13 eV off on average, or 12% of the gap (28% at worst), where guessing mid-gap is 26% off. Any that it didn't find in the gap (2) count as at its edge. That missed our pass mark, since it lacked over a fifth of the levels. It gave no value for 1 more. As it's run here, against 33 measured levels of 4d and 5d metals on a site (21 in Si or Ge), this method was 0.12 eV off on average, or 10% of the gap (32% at worst), and mostly too high, where guessing mid-gap is 26% off. Any that it didn't find in the gap (6) count as at its edge. That passed our mark. For impurities of all sorts it missed our pass mark in Ge, since it lacked over a fifth of the levels and it often mistook the change from one guest to another: 30 levels were 24% of the gap off on average, and mostly too high. The tests of the method as it's run here weren't blind: the calculation, and our rules for which values count, were refined after results on those cases had been seen, though nothing was fitted to them."}, "values": {"host_band_gap_eV": 0.72, "stable_charges": [0], "further_charges_may_be_stable": true, "transition_levels": []}}, "DD-RSH-CAM": {"method": {"name": "DD-RSH-CAM supercell at one k-point, with the atoms relaxed from where r²SCAN+rVV10 left them after a search in PBEsol, and corrected for its size, with r²SCAN+rVV10's changes of energy in a larger supercell of 100 atoms at four k-points", "program": "Our DFT code, after the semilocal runs in VASP 6.6.1, with our own scripts for the search, the relaxations and the size correction", "known_error": "As it's run here, against 9 measured levels of interstitials (all in Si or Ge), this method was 0.23 eV off on average, or 20% of the gap (54% at worst), and mostly too high, where guessing mid-gap is 26% off. Any that it didn't find in the gap (2) count as at its edge. That missed our pass mark, since it lacked over a fifth of the levels. It gave no value for 1 more. As it's run here, against 31 measured levels of 4d and 5d metals on a site (21 in Si or Ge), this method was 0.17 eV off on average, or 13% of the gap (32% at worst), and mostly too high, where guessing mid-gap is 25% off. Any that it didn't find in the gap (6) count as at its edge. That passed our mark. It gave no value for 2 more. For impurities of all sorts it missed our pass mark in Ge, since it lacked over a fifth of the levels and it often mistook the change from one guest to another: 30 levels were 23% of the gap off on average, and mostly too high. The tests of the method as it's run here weren't blind: the calculation, and our rules for which values count, were refined after results on those cases had been seen, though nothing was fitted to them."}, "values": {"host_band_gap_eV": 0.54, "stable_charges": [0], "further_charges_may_be_stable": true, "transition_levels": []}}}, "agreement": "The functionals r²SCAN+rVV10, HSE06 and DD-RSH-CAM agree that this defect stays neutral, with no donor or acceptor level. Further charges may be stable in each. These results aren't independent: the hybrids start from r²SCAN+rVV10's structures and spins, or from each other's, and try no other charge, and r²SCAN+rVV10 takes HSE06's band edges.", "formation_energy_from_the_elements_in_mid_gap": {"about": "The guest comes from its element at 0 K, and any atom that it replaces returns to its own, so no compound limits their chemical potentials. The Fermi level is in the middle of HSE06's gap, and each method has its own lowest charge there. The elements have r²SCAN's structures and magnetic orders in each method, but for weak moments and moves worth under 0.05 eV, and any change that r²SCAN found in a larger supercell is added in each. Unless it's noted otherwise, the r²SCAN and rev-vdW-DF2 values are VASP's, shifted by our DFT code's difference from it on single points in r²SCAN. The HSE06 value comes from the same code and supercells as its levels, with no dispersion forces. The rev-vdW-DF2 value comes from single points in VASP on r²SCAN's structures and spins, at each charge within 0.5 eV of the lowest in r²SCAN. HSE06's and rev-vdW-DF2's formation energies haven't been checked against measurements. HSE06's value rests on elemental Pd, and a hybrid is poorly suited to a metal with partly filled d bands.", "r²SCAN+rVV10": {"program": "VASP, shifted towards our DFT code", "charge": 0, "energy_eV": 0.49}, "HSE06": {"program": "our DFT code", "charge": 0, "energy_eV": 0.14, "by_charge_with_fermi_level_at_valence_band_top_eV": {"0": 0.14}}, "rev-vdW-DF2": {"program": "VASP, shifted towards our DFT code", "charge": 0, "energy_eV": 0.43}, "agreement": {"on_the_sign": "they agree", "spread_eV": 0.35, "spread_as_percent_of_the_mean_size": 99}}, "explaining_quantities": {"about": "These are for the first supercell, and the charges that came out stable, except those whose energy is only an estimate. Each functional relaxes from the last one's structure, and stops once it's predicted to gain under 8 meV more (16 in r²SCAN, after its first step), so distances may be a few hundredths of an Å off its own minimum, or still the last one's. One k-point can split bonds that should be equal, by as much as 6% for a soft centre in a narrow gap, and so a splitting of that size doesn't show a real distortion. A guest's move off its site may be false too. Orbitals are Kohn–Sham ones at the supercell's one k-point, which misses the band edges, and count from that functional's own valence-band top with no correction for the cell's charge, so they aren't transition levels. The nearest atoms needn't all be bonded.", "host_band_edges_on_r²SCAN+rVV10's_structure_with_the_mean_potentials_aligned": {"r²SCAN+rVV10": {"valence_band_top_eV": 0.0, "conduction_band_bottom_eV": 0.52}, "HSE06": {"valence_band_top_eV": -0.11, "conduction_band_bottom_eV": 0.61}}, "host_static_permittivity_in_r²SCAN_principal_values": [39.2, 105.8, 105.8], "r²SCAN+rVV10": {"moments_and_shares": "within VASP's atomic spheres", "by_charge": {"0": {"nearest_atoms_Å": {"Ge": [2.5, 2.51, 2.79], "Te": [2.68, 2.7, 2.87, 2.87]}, "largest_move_of_a_host_atom_Å": 0.26, "the_cell's_moment_μB": 0, "highest_filled_orbital": {"eV": -0.33, "percent_on_the_guest": 9}, "lowest_empty_orbital": {"eV": 0.78, "percent_on_the_guest": 4}}}}, "HSE06": {"moments_and_shares": "Hirshfeld's and Voronoi's, in our DFT code", "by_charge": {"0": {"nearest_atoms_Å": {"Ge": [2.51, 2.51, 2.79], "Te": [2.67, 2.69, 2.86, 2.86]}, "largest_move_of_a_host_atom_Å": 0.25, "the_cell's_moment_μB": 0, "highest_filled_orbital": {"eV": -0.4, "percent_on_the_guest": 5}, "lowest_empty_orbital": {"eV": 1.04, "percent_on_the_guest": 2}}}}, "DD-RSH-CAM": {"moments_and_shares": "Hirshfeld's and Voronoi's, in our DFT code", "by_charge": {"0": {"nearest_atoms_Å": {"Ge": [2.51, 2.52, 2.79], "Te": [2.68, 2.69, 2.87, 2.87]}, "largest_move_of_a_host_atom_Å": 0.26, "the_cell's_moment_μB": 0, "highest_filled_orbital": {"eV": -0.39, "percent_on_the_guest": 4}, "lowest_empty_orbital": {"eV": 0.82, "percent_on_the_guest": 0}}}}}, "structure": {"host": {"relaxed_in": "r²SCAN+rVV10", "relaxed_by": "our DFT code", "cell": {"a": 4.171, "c": 10.808}, "sites": [["Ge", "3a", 0, 0, 0], ["Te", "3a", 0, 0, 0.4678]], "starting_structure": "a calculated one from the Materials Project"}, "defect_in_r²SCAN+rVV10": {"supercell_vectors_Å": [[0.0, 0.0, -10.808], [10.428, 6.021, -3.603], [0.0, -12.042, -3.603]], "the_16_nearest_atoms_from_the_guest_by_charge_Å": {"0": [["Ge", -0.23, 2.44, -0.49], ["Ge", 2.01, -1.43, -0.49], ["Te", 2.03, 1.17, 1.32], ["Te", -0.29, -0.17, -2.68], ["Ge", -2.4, -1.39, -0.33], ["Te", -2.36, 1.1, 1.19], ["Te", -0.23, -2.6, 1.19], ["Ge", -0.29, -0.17, 3.24], ["Ge", 1.84, 1.06, -4.02], ["Ge", 3.95, 2.28, -0.35], ["Te", 3.92, -0.14, -2.43], ["Te", 1.84, 3.46, -2.43], ["Ge", -2.44, 1.06, -4.03], ["Ge", -0.3, -2.65, -4.03], ["Te", -2.32, 3.47, -2.46], ["Te", 1.84, -3.75, -2.45]]}}}, "notes": {"on all the methods": ["Charges from +4 to 0 were calculated, in a supercell of 50 atoms whose images lie 10.8 Å apart. There, at one mean-value k-point, away from Γ, VASP relaxed 33 defect structures with PBEsol, and then, with r²SCAN+rVV10, the best at each charge that the defect held. A relaxation stops, often at its first step in the second functional, once it is predicted to gain under 4 meV more in the first or 8 meV in the second (16 after its first step), and that gain is counted. One that runs out of steps may have up to 50 meV left. The size correction (after Kumagai and Oba) uses a static permittivity of 39 to 106 by axis. Of the structures in PBEsol, 16 began from random places, at charges of +1 and 0. Where PBEsol left other forms near the best there, the lowest few were relaxed in r²SCAN+rVV10 too. That stage, with its finds carried to nearby charges, lowered the first supercell's own state by 0.25 eV at +2 and 0.05 eV at +1. Since the first supercell's size can decide between close structures, three more of them, at a charge of 0, were relaxed in r²SCAN+rVV10 in a larger one too. No clearly lower state came of that.", "Only its likeliest places and some random ones were calculated, so a lower one may have been missed.", "A guest that takes a host atom's site, and leaves that atom between the others, can count as this defect too, but the search often misses such forms. The values aren't compared with those of the two as separate defects, which may cost less.", "Only the nearest neighbours are listed, so longer bonds may be left out.", "Every value leaves out spin–orbit coupling, which in r²SCAN+rVV10 narrows the host's gap by 0.10 eV (20%).", "The host was relaxed with its symmetry kept. On a coarser k-mesh that both codes took, VASP's gap with the supercell's PAW files differs from our DFT code's in HSE06 by −0.020 eV (−2.7%), and in DD-RSH-CAM by +0.030 eV (+5.5%).", "DD-RSH-CAM's share of exact exchange comes from the electronic permittivity in r²SCAN, and wasn't made self-consistent. Fitted to the screening in the random-phase approximation on r²SCAN's bands, its inverse range is 1.21 Å⁻¹.", "The search can still miss a lower structure. In 91 settled defects of a random sample, twelve further random starting structures at each charge that they held lowered the least energy at some Fermi level by over 0.1 eV in 11, in r²SCAN's first supercell. The median of those falls was 0.4 eV (17% of the gap), and the largest 1.9 eV. Counting unstable charges too, 27 of 424 states fell by over 0.1 eV. This record's values include no such further random structures.", "At a charge of +2 and +1, the stage with random starts replaced the search's earlier state, for a gain of under 0.5 eV. That earlier state didn't go on to any larger supercell or hybrid, where it could be the lower. ", "To scale any error here, 0.1 eV is 14% of this crystal's gap in HSE06. The tests and other runs of ours that the methods' notes cite mostly used earlier builds of the programs."], "on r²SCAN+rVV10": ["Aligned by the mean electrostatic potential, HSE06's valence-band top lies 0.11 eV below r²SCAN+rVV10's, and its conduction-band bottom 0.09 eV above r²SCAN+rVV10's, whose gap is 0.52 eV with the supercell's settings. Unless it is said below, a deep level stays put while those edges move, so its depth changes by that edge's shift.", "With r²SCAN+rVV10, VASP also relaxed the states that are stable or nearly so in a larger supercell, of 100 atoms whose images lie 14.0 Å apart, and corrected them likewise. That changed their energies by +0.06 eV at +2, −0.04 eV at +1 and +0.07 eV at 0. In that cell they and the perfect crystal were last relaxed with four k-points in place of one, which by itself changed their energies by up to 0.01 eV, except that a state with a trapped or a widely spread carrier kept one, and takes that change from a state without it. One k-point had distorted the perfect crystal there, by 0.06 Å (root mean square), which the four undid. The first supercell keeps such a distortion, of 0.04 Å in r²SCAN+rVV10, so its structures are less sure. The results include those changes, while the structures are the first cell's. Any other charge takes the change of the nearest one that was repeated. Counting from the valence-band top, the first cell alone gave no level in the gap.", "The defect is neutral at every Fermi level, with no level in the gap. No positive state was found to be stable in the gap (though the crossing (+1/0) lies only 0.13 eV inside the valence band).", "At a charge of 0, it has 3 Ge at 2.50 to 2.79 Å and 4 Te at 2.68 to 2.87 Å.", "At a charge of +2 it or the atoms near it can rearrange, but the best such structure that was found misses being stable by 0.35 eV where it comes nearest: it has 2 Ge at 2.44 Å and 2 Te at 2.55 Å.", "From its element at 0 K, whatever else that would form, it costs 0.95 eV less.", "Where Pd has a partly filled d or f shell, its levels are less sure, since r²SCAN misplaces such a shell. No run was made at a negative charge, since the search stops where PBEsol shows no level of the defect's own for more electrons, so such a state isn't ruled out.", "With the Fermi level at the valence-band top, the formation energy is 3.05 eV at a charge of +4 and 2.52 eV at +3. By these runs those charges are never stable, and in a larger cell the defect may not keep them.", "At a charge of +1, where it isn't stable, the last carriers may be the band's own, which only so small a cell holds near the defect.", "The chemical potentials rest on energies at 0 K in r²SCAN+rVV10, by our DFT code, of the elements, the host and any competing phases, each relaxed within its symmetry and searched for lower magnetic states in small cells. Those phases were picked from lists of known and predicted crystals by earlier calculations and learned potentials' estimates, so one may have been missed. Unmeasured cells that seem to be only the host with a little of the guest weren't counted.", "The potentials depend on a compound of which our lists have no measured structure. If it isn't really so stable, the defect would usually cost less."], "on HSE06": ["Our DFT code then relaxed the perfect cell and six of the defect's structures in HSE06, on the same lattice but without dispersion forces. The perfect cell's atoms moved by up to 0.01 Å, which gained 0.01 eV, and the defect's structures were given the same moves beforehand. The valence-band top and the gap of 0.72 eV are HSE06's by our DFT code for the crystal's own cell, whose atoms were relaxed likewise, but on a k-mesh and with its symmetry kept. That hardly changed the gap.", "At each structure's end our DFT code searched for a lower electronic state, with the net spin free. The atoms were held in that search, so it can miss a state that is lower only once they have moved. For the states that count it found none more than 0.03 eV lower.", "With r²SCAN+rVV10, VASP also relaxed the states that are stable or nearly so in a larger supercell, of 100 atoms whose images lie 14.0 Å apart, and corrected them likewise. That changed their energies by +0.06 eV at +2, −0.04 eV at +1 and +0.07 eV at 0. In that cell they and the perfect crystal were last relaxed with four k-points in place of one, which by itself changed their energies by up to 0.01 eV, except that a state with a trapped or a widely spread carrier kept one, and takes that change from a state without it. One k-point had distorted the perfect crystal there, by 0.06 Å (root mean square), which the four undid. The first supercell keeps such a distortion, of 0.04 Å in r²SCAN+rVV10, so its structures are less sure. HSE06 wasn't run in that cell, and its energies at those charges are given the same changes. Any other charge takes the change of the nearest one that was repeated.", "The defect is neutral at every Fermi level, with no level found in the gap. No positive state was found to be stable in the gap (though the crossing (+1/0) lies only 0.10 eV inside the valence band). No negative state was found to be stable in the gap.", "Counting from the valence-band top, the study from r²SCAN+rVV10's energies, in the same gap, has no level in the gap.", "At a charge of 0, it has 3 Ge at 2.51 to 2.79 Å and 4 Te at 2.67 to 2.86 Å.", "At a charge of +2 it can rearrange, but the best such structure that was found misses being stable by 0.24 eV where it comes nearest: it has 2 Ge at 2.45 Å and 2 Te at 2.56 Å.", "The defect's own relaxation in HSE06 gained 0.01 eV at +4, 0.02 eV at +3, 0.02 eV at +2, 0.04 eV at +1 and 0.01 eV at 0.", "Where Pd has a partly filled d or f shell, its levels are less sure, since its starting structures and spins come from semilocal functionals, and a hybrid too can misplace such a shell. No run was made at a negative charge, since the search stops where PBEsol shows no level of the defect's own for more electrons, so such a state isn't ruled out."], "on DD-RSH-CAM": ["Our DFT code then relaxed the perfect cell and six of the defect's structures in DD-RSH-CAM, on the same lattice but without dispersion forces. The perfect cell's atoms moved by up to 0.01 Å, which gained 0.01 eV, and the defect's structures were given the same moves beforehand. The valence-band top and the gap of 0.54 eV are DD-RSH-CAM's by our DFT code for the crystal's own cell, whose atoms were relaxed likewise, but on a k-mesh and with its symmetry kept. That narrowed the gap by 0.01 eV. DD-RSH-CAM's share of exact exchange falls from 100% at short range to 3% at long range, which is the inverse of the crystal's electronic permittivity, and is half way between at 0.4 Å.", "At each structure's end our DFT code searched for a lower electronic state, with the net spin free. The atoms were held in that search, so it can miss a state that is lower only once they have moved. For the states that count it found none more than 0.03 eV lower.", "With r²SCAN+rVV10, VASP also relaxed the states that are stable or nearly so in a larger supercell, of 100 atoms whose images lie 14.0 Å apart, and corrected them likewise. That changed their energies by +0.06 eV at +2, −0.04 eV at +1 and +0.07 eV at 0. In that cell they and the perfect crystal were last relaxed with four k-points in place of one, which by itself changed their energies by up to 0.01 eV, except that a state with a trapped or a widely spread carrier kept one, and takes that change from a state without it. One k-point had distorted the perfect crystal there, by 0.06 Å (root mean square), which the four undid. The first supercell keeps such a distortion, of 0.04 Å in r²SCAN+rVV10, so its structures are less sure. DD-RSH-CAM wasn't run in that cell, and its energies at those charges are given the same changes. Any other charge takes the change of the nearest one that was repeated.", "The defect is neutral at every Fermi level, with no level found in the gap. No positive state was found to be stable in the gap (though the crossing (+1/0) lies only 0.16 eV inside the valence band). No negative state was found to be stable in the gap.", "Counting from the valence-band top, the study from r²SCAN+rVV10's energies, in HSE06's gap of 0.7 eV, has no level in the gap.", "At a charge of 0, it has 3 Ge at 2.51 to 2.79 Å and 4 Te at 2.68 to 2.87 Å.", "At a charge of +2 it can rearrange, but the best such structure that was found misses being stable by 0.40 eV where it comes nearest: it has 2 Ge at 2.45 Å and 2 Te at 2.56 Å.", "The defect's own relaxation in DD-RSH-CAM gained 0.01 eV at +4, 0.01 eV at +3, 0.01 eV at +2, 0.01 eV at +1 and 0.01 eV at 0.", "Where Pd has a partly filled d or f shell, its levels are less sure, since its starting structures and spins come from semilocal functionals, and a hybrid too can misplace such a shell. No run was made at a negative charge, since the search stops where PBEsol shows no level of the defect's own for more electrons, so such a state isn't ruled out."]}, "run_times": ["HSE06 single point, with a search for lower states, in our DFT code (50 atoms): 11 s on one H200.", "HSE06 relaxation, with a search for lower states, in our DFT code, 7 runs (50 to 51 atoms): 13 to 30 s each on one H200.", "HSE06 band edges of the host in our DFT code, 2 runs (2 atoms): 7 to 10 s each on 16 vCPUs (AMD EPYC).", "HSE06 relaxation of the host's own cell in our DFT code (2 atoms): 12 s on 8 vCPUs (AMD EPYC).", "DD-RSH-CAM single point, with a search for lower states, in our DFT code (50 atoms): 24 s on one H200.", "DD-RSH-CAM relaxation, with a search for lower states, in our DFT code, 7 runs (50 to 51 atoms): 12 to 40 s each on one H200.", "DD-RSH-CAM band edges of the host in our DFT code, 2 runs (2 atoms): 10 to 13 s each on 16 vCPUs (AMD EPYC).", "DD-RSH-CAM relaxation of the host's own cell in our DFT code (2 atoms): 9 s on 8 vCPUs (AMD EPYC).", "HSE06 single point of a reference in our DFT code (1 atoms): 12 s on 8 vCPUs (AMD EPYC).", "r²SCAN+rVV10 single point, with a search for lower states, in our DFT code, 2 runs (50 to 51 atoms): 38 to 60 s each on 8 vCPUs (AMD EPYC).", "r²SCAN+rVV10 single point of a reference in our DFT code (1 atoms): 4 s on 8 vCPUs (Intel Xeon)."]}